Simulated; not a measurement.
{"formula": "BiCdSe2Br", "space_group": "C2/m", "property": "refractive index and optical absorption", "method": {"name": "r²SCAN with spin–orbit coupling, by independent particles, with the shift that would give HSE06's gap without the coupling, and without excitons, local fields or phonons", "program": "dft", "known_error": "In our tests it missed 15 measured gaps of compounds of Tl, Pb or Bi by 0.4 eV on average, mostly too low, and eight refractive indices were 4% too high."}, "notes": ["Each transition is smeared by 0.1 eV, which limits how well an onset is placed.", "The remaining notes are on the crystal's structure and ground state.", "Without spin–orbit coupling, the gap in r²SCAN+rVV10 of a compound of Pb, Bi or Po can be far wider than the real one, as it is in PbTe and Bi₂Te₃.", "With spin–orbit coupling a gap in r²SCAN+rVV10 is usually too narrow, so it needn't be nearer the real one than the gap without."], "caution": "Some of these results are doubtful; see the notes after them.", "values": {"refractive_index_at_long_wavelengths": 3.1, "electronic_permittivity": 9.64, "refractive_index_at_589_nm": 4.13, "refractive_index_at_589_nm_by_polarisation": {"at 35° from c": 3.37, "at 35° from a": 4.21, "along b": 4.7}, "birefringence_at_long_wavelengths": 0.46, "birefringence_at_589_nm": 1.324, "abbe_number": null, "onset_of_direct_absorption_at_1_per_μm_eV": 1.96, "onset_above_band_gap_eV": 0.31, "onset_of_direct_absorption_at_10_per_μm_eV": 2.21, "direct_absorption_at_589_nm_per_μm": 4.4, "efficiency_of_an_ideal_solar_cell_0.5_μm_thick_by_direct_absorption_percent": 21.1}, "structure": {"cell": {"a": 13.326, "b": 4.122, "c": 9.916, "beta": 90.33}, "sites": [["Bi", "4i", 0.2773, 0, 0.3013], ["Cd", "2a", 0, 0, 0], ["Cd", "2c", 0, 0, 0.5], ["Se", "4i", 0.082, 0, 0.7495], ["Se", "4i", 0.3579, 0, 0.556], ["Br", "4i", 0.3641, 0, 0.9272]], "relaxed_in": "r²SCAN+rVV10", "starting_structure": "a calculated one from the Alexandria database"}, "ground_state": {"method": "r²SCAN+rVV10", "program": "dft", "energy_above_hull_meV_per_atom": 0, "magnetic_order": "none"}, "notes_on_the_results": {"notes": ["Every transition is moved up by 0.34 eV, which without the coupling would make the least direct gap 2.02 eV, as in HSE06. The coupling narrows r²SCAN's least direct gap by 0.37 eV, to 1.31 eV, which the shift makes 1.65 eV. It narrows r²SCAN's band gap by 0.37 eV, and the same change turns the 2.02 eV in HSE06 into 1.65 eV.", "Direct absorption that is under 1 per μm, but can still matter in a thick piece, begins at the least direct gap of 1.65 eV. The absorption at 589 nm is rough: near that height above the edge, a sum on this k-mesh without the coupling is up to 80% off the converged absorption. The absorption that is given below without the coupling is the converged one.", "Some polarisation reaches 1 per μm at 1.90 eV, and at 1.98 eV all of them do, a spread of 0.09 eV. The first polarisation lies at 28° from c and the last at 31° from c, 59° apart.", "Up to 9 eV, the mean ε₂, smoothed by 0.1 eV, has peaks of 12 at 2.7 eV and 14 at 4.3 eV.", "Light of 589 nm lies above the direct gap, so the index there is the real part of a complex one, which we haven't tested and which can change fast with the wavelength. The mean index rises by 0.3395 from 656 to 486 nm, for an Abbe number of 9.3, which doesn't count, since the crystal absorbs at or near those wavelengths.", "Sunlight (AM1.5G) offers 24.1 mA/cm² above the band gap of 1.65 eV, of which a film 500 nm thick on a mirror, with no reflection at its front, absorbs 17.1. With only the radiative loss of a perfect absorber with that gap, a film's efficiency would be 21.1%.", "Without the coupling, by the same functional and shift, absorption would reach 1 per μm at 2.49 eV, which is 0.47 eV above its band gap of 2.02 eV; at 589 nm the absorption would be 0.03 per μm and the index 3.47; a film's efficiency would be 11.2%."]}, "run_times": {"this_property": ["r²SCAN single point, 2 runs (10 atoms): 11 s (40 k-points) and 21 s (144 k-points) on 4 vCPUs (Intel Xeon).", "r²SCAN single point with band energies (10 atoms, 40 k-points, bands at 98 k-points): 17 s on 16 vCPUs (Intel Xeon).", "r²SCAN single point with band energies, 2 runs (10 atoms, 40 k-points): 17 s (bands at 15 k-points) and 25 s (bands at 40 k-points) on 4 vCPUs (Intel Xeon).", "HSE06 single point with band energies (10 atoms, 48 k-points, bands at 4 k-points): 31 s on 16 vCPUs (Intel Xeon).", "r²SCAN+SOC single point with band energies (10 atoms, 40 k-points, with a search for the band edges over many further k-points): 34 s on 16 vCPUs (Intel Xeon).", "r²SCAN+SOC single point with independent-particle optics (10 atoms, 48 k-points, 1,296-point k-mesh for the optics, 248 bands): 11 min on 16 vCPUs (Intel Xeon).", "r²SCAN single point with independent-particle optics (10 atoms, 48 k-points, 1,296-point k-mesh for the optics, 124 bands): 33 s on 16 vCPUs (AMD EPYC).", "r²SCAN single point with independent-particle optics (10 atoms, 81 k-points, 124 bands, k·p interpolation between the k-points): 54 s on 4 vCPUs (Intel Xeon).", "Together these used 3.7 vCPU-hours."]}}